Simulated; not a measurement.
{"formula": "Cu6InO8", "space_group": "Fm-3m", "property": "electric field gradients and quadrupole couplings", "method": {"name": "r²SCAN", "program": "dft", "known_error": "In our tests on 74 crystals, none a known magnet or with a U, 83 quadrupole couplings lay typically 10% from the measured ones, but small ones can be far off, and in four salts with nearly degenerate d orbitals Fe's Mössbauer splittings were mostly 1.6 to 3 times too large."}, "notes": ["The gradients are for atoms at rest. Vzz is the tensor's principal value of largest size. A coupling is the size of eQVzz/h, for the isotope's tabulated quadrupole moment Q (Stone, IAEA, INDC(NDS)-0833, 2021).", "Spin–orbit coupling is left out, which can move the gradients at and beside In. In our tests it moved some heavy elements' by next to nothing, and Bi's in Bi₂Se₃ by over half.", "The remaining notes are on the crystal's structure and ground state.", "Without a U, r²SCAN can turn an insulating oxide or halide with moments into a metal.", "r²SCAN can give a metal moments that are too large, or that the real one lacks, and can choose the wrong order."], "caution": "Some of these results are doubtful; see the notes after them.", "structure": {"cell": {"a": 9.143}, "sites": [["Cu", "24d", 0, 0.25, 0.25], ["In", "4a", 0, 0, 0], ["O", "32f", 0.1425, 0.1425, 0.1425]], "relaxed_in": "r²SCAN", "starting_structure": "a calculated one from the Materials Project"}, "values": {"sites": {"Cu": {"Vzz_1e21_V_per_m2": -0.76, "asymmetry": 0.36, "isotope": "63Cu", "quadrupole_coupling_size_MHz": 4.06, "highest_NQR_line_MHz": 2.07}, "In": {"Vzz_1e21_V_per_m2": -1.44, "asymmetry": 0.01, "isotope": "115In", "quadrupole_coupling_size_MHz": 26.9, "highest_NQR_line_MHz": 4.48}, "O": {"Vzz_1e21_V_per_m2": -9.31, "asymmetry": 0.2, "isotope": "17O", "quadrupole_coupling_size_MHz": 5.76, "highest_NQR_line_MHz": 1.72}}}, "ground_state": {"method": "r²SCAN", "program": "dft", "energy_above_hull_meV_per_atom": 15, "magnetic_order": "ferrimagnetic"}, "notes_on_the_results": {"notes": ["By Löwdin's projections, Cu's d orbitals hold 9.29 electrons, and dxy + dx²−y² − (dxz + dyz)/2 − dz² is −0.20, with z along the axis of Vzz. These counts move charge from anions to cations, so they compare only between sites with like neighbours, and to about 0.03 electron. A positive imbalance makes Vzz more positive, but uneven p orbitals, which aren't counted, often outweigh it.", "At In and O, a coarser mesh of k-points may change the gradient by up to a quarter, or by 0.04 × 10²¹ V/m² where it is small.", "The gradients are those of the magnetic state, whose order, uneven filling of the orbitals or slight distortion can give a site a gradient or an asymmetry that the structure's symmetry forbids. Where it makes a site's atoms differ, the largest is given. Vzz runs from −0.76 to +0.18 at Cu and from −9.31 to −6.68 at O. An NQR line leaves out the hyperfine field of that order, which would split it.", "The remaining notes are on the crystal's structure and ground state.", "In its magnetic order, a distortion strains the crystal by up to 0.2% and shifts atoms by up to 0.03 Å, which is averaged out in the structure that is given."]}, "run_times": {"this_property": ["r²SCAN single point with electric field gradients, 2 runs (15 atoms, spin-polarised): 57 s (480 k-points) and 2.0 min (10×10×10 k-mesh) on 16 vCPUs (AMD EPYC).", "r²SCAN single point (15 atoms, 8×8×8 k-mesh, spin-polarised): 74 s on 16 vCPUs (AMD EPYC).", "Together these used 67 vCPU-minutes."]}}